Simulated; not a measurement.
{"formula": "ZnSnSbAs", "space_group": "Cc", "property": "surface energy and band edges", "of": {"face": "(0 0 1)", "terminations": ["ZnSn, with SbAs at 1.52 Å beneath it as cut", "SbAs, with ZnSn at 1.52 Å beneath it as cut"]}, "method": {"name": "r²SCAN+rVV10 on a slab", "program": "dft"}, "notes": ["The cut breaks 2.7 Sn–As (2.64 Å), 2.7 Sn–Sb (2.80 Å), 2.7 Zn–As (2.45 Å) and 2.7 Zn–Sb (2.63 Å) bonds per nm², for the two new faces together.", "The slab's two sides differ, so its energy and stress are their means, and any pair of numbers is in the order of the terminations.", "The slab is bare and stoichiometric. A learned potential (PET-OMat) chose its cut.", "The values leave out spin–orbit coupling.", "The remaining notes are on the crystal's structure and ground state.", "The ground state's two gaps alone don't show whether spin–orbit coupling has inverted the bands.", "With spin–orbit coupling a gap in r²SCAN+rVV10 is usually too narrow, unless the bands are inverted, so it needn't be nearer the real one than the gap without."], "caution": "Some of these results are doubtful; see the notes after them.", "values": {"mean_surface_energy_J_per_m2": null, "ionisation_energy_eV": null, "electron_affinity_eV": null}, "structure": {"cell": {"a": 8.575, "b": 8.574, "c": 7.418, "beta": 125.18}, "sites": [["Zn", "4a", 0, 0.1393, 0], ["Sn", "4a", 0.025, 0.3851, 0.5], ["Sb", "4a", 0.1249, 0.1114, 0.7507], ["As", "4a", 0.1498, 0.3632, 0.2494]], "relaxed_in": "r²SCAN+rVV10", "starting_structure": "a calculated one from the Open Quantum Materials Database", "slab": {"atoms": 32, "thickness_A": 24.3, "surface_cell": {"a": 6.06, "b": 6.06, "gamma": 90.0}}}, "ground_state": {"method": "r²SCAN+rVV10", "program": "dft", "energy_above_hull_meV_per_atom": 12, "magnetic_order": "none"}, "notes_on_the_results": {"notes": ["As cut, the slab seems to have an electric field inside, from a polar cut or from charge that passes between its sides, and it wasn't relaxed. Another termination of this face needn't have one. Such a field tilts a slab's levels, and makes its energy depend on its thickness. So its figures are unreliable, and none is given as a value.", "The remaining notes are on the crystal's structure and ground state.", "In r²SCAN+rVV10, a gap as narrow as this crystal's is often half the real one, or less."], "on_the_method": {"known_error": "None applies, since it gives no value."}}, "run_times": {"this_property": ["The learned potential PET-OMat, first guess at the structure, which DFT may not use (8 atoms): 9 s on 4 vCPUs (AMD EPYC).", "The learned potential PET-OMat, screening and relaxations of candidate slabs, 4 runs (at most 128 atoms): from 42 s (1 face) to 2.8 min (14 faces) on 16 vCPUs, summing to 5.4 min.", "r²SCAN+rVV10 single point, 37 runs: from 15 s (16 atoms, 80 k-points) to 6.5 min (64 atoms, 45 k-points, cell with vacuum) on 16 vCPUs, summing to 70 min.", "r²SCAN+rVV10 single point, 3 runs (8 atoms): from 19 s (150 k-points) to 29 s (140 k-points) on 4 vCPUs (AMD EPYC), summing to 73 s.", "r²SCAN+rVV10 relaxation in a fixed cell, 10 runs (cell with vacuum): from 33 s (24 atoms, 12 k-points, 6 steps) to 5.1 min (64 atoms, 18 k-points, 6 steps) on 16 vCPUs (AMD EPYC), summing to 21 min.", "HSE06 single point with band energies, 2 runs (8 atoms, 75 k-points): 39 s (bands at 3 k-points) and 50 s (bands at 5 k-points) on 16 vCPUs (AMD EPYC).", "r²SCAN+rVV10 single point with band energies (8 atoms, 75 k-points, bands at 1 k-point): 12 s on 4 vCPUs (AMD EPYC).", "r²SCAN+rVV10 single point with band energies, 2 runs (64 atoms, bands at 17 k-points, cell with vacuum): 3.6 min (12 k-points) and 4.1 min (15 k-points) on 16 vCPUs (AMD EPYC).", "HSE06 single point (24 atoms, 12 k-points, cell with vacuum): 17 min on 16 vCPUs (AMD EPYC).", "HSE06 single point, 3 runs (48 atoms, cell with vacuum): from 32 min (6 k-points) to 72 min (8 k-points) on 32 vCPUs (AMD EPYC), summing to 2.4 h.", "Together these used 111 vCPU-hours.", "These runs were for 7 cuts of its faces together."]}}